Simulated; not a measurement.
{"formula": "Zr2IrPt5", "space_group": "Pbam", "property": "plasma frequency and Fermi velocity", "method": {"name": "r²SCAN", "program": "The DFT code and BoltzTraP2 26.3.1", "known_error": "In our tests on 28 metals, its plasma frequencies missed the measured ones by 13% in the median and were mostly too high, most of all in the magnets Fe and FeSn, at 1.7 and 2.6 times the measured."}, "notes": ["BoltzTraP2 interpolated the bands from 13717 irreducible k-points. The sums over the Fermi surface are at 300 K, without spin–orbit coupling. The plasma frequency is Drude's, unscreened. All electrons are taken to have one mean free path λ, which isn't calculated. Correlations that make electrons heavier are left out."], "structure": {"cell": {"a": 5.681, "b": 11.365, "c": 3.99}, "sites": [["Zr", "4g", 0.2435, 0.1224, 0], ["Ir", "2b", 0, 0, 0.5], ["Pt", "2d", 0, 0.5, 0.5], ["Pt", "4g", 0.2496, 0.8756, 0], ["Pt", "4h", 0.0029, 0.7504, 0.5]], "relaxed_in": "r²SCAN", "starting_structure": "a calculated one from the Alexandria database"}, "values": {"plasma_frequency_eV": 3.31, "rms_fermi_velocity_1e5_m_per_s": 4.0, "resistivity_times_mean_free_path_1e-16_ohm_m2": 21.6, "lowest_plasma_frequency_eV": 3.09, "highest_plasma_frequency_eV": 3.6, "resistivity_times_mean_free_path_along_best_axis_1e-16_ohm_m2": 17.6, "resistivity_times_mean_free_path_along_worst_axis_1e-16_ohm_m2": 26.8}, "ground_state": {"method": "r²SCAN", "program": "dft", "energy_above_hull_meV_per_atom": 10, "magnetic_order": "none"}, "notes_on_the_results": {"notes": ["The plasma frequency is 3.60 eV along a, 3.23 along c and 3.09 along b, with a root mean square of 3.31. On their own k-mesh, these sums have 0.42 states per eV and atom at the Fermi level.", "The resistivity times λ is 17.6 × 10⁻¹⁶ Ω m² along a, 22.2 along c and 26.8 along b, with a harmonic mean of 21.6."]}, "run_times": {"this_property": ["r²SCAN single point with band energies, 45 runs (16 atoms, 180 k-points): from 26 s (bands at 686 k-points) to 2.2 min (bands at 685 k-points) on 16 vCPUs, summing to 43 min.", "BoltzTraP2, band interpolation and Boltzmann transport, 5 runs (16 atoms, 8 bands): from 4 s (64 irreducible k-points) to 36 s (2,448 irreducible k-points) on 4 vCPUs (AMD EPYC), summing to 60 s.", "BoltzTraP2, band interpolation and Boltzmann transport, 2 runs (16 atoms, 8 bands): 2.6 min (6,616 irreducible k-points) and 13 min (13,717 irreducible k-points) on 32 vCPUs (AMD EPYC).", "Together these used 20 vCPU-hours."]}}